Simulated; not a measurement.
{"formula": "Y2ZrAl", "space_group": "Imm2", "property": "electric field gradients and quadrupole couplings", "method": {"name": "r²SCAN", "program": "dft", "known_error": "In our tests on 74 crystals, 83 quadrupole couplings of various elements lay typically 10% from the measured ones, and within 25% four times in five, though small ones can be far off."}, "notes": ["The gradients are for atoms at rest. Vzz is the tensor's principal value of largest size. A coupling is the size of eQVzz/h, for the isotope's tabulated quadrupole moment Q (Stone, IAEA, INDC(NDS)-0833, 2021). A site's number counts its element's sites in the structure's order."], "caution": "Some of these results are doubtful; see the notes after them.", "values": {"sites": {"Y1": {"Vzz_1e21_V_per_m2": 4.05, "asymmetry": 0.66}, "Y2": {"Vzz_1e21_V_per_m2": 4.68, "asymmetry": 0.99}, "Zr": {"Vzz_1e21_V_per_m2": 8.64, "asymmetry": 0.43, "isotope": "91Zr", "quadrupole_coupling_size_MHz": 36.8, "highest_NQR_line_MHz": 10.7}, "Al": {"Vzz_1e21_V_per_m2": -0.46, "asymmetry": 0.41, "Vzz_axis": "along c", "isotope": "27Al", "quadrupole_coupling_size_MHz": 1.62, "highest_NQR_line_MHz": 0.47}}}, "structure": {"cell": {"a": 3.593, "b": 5.209, "c": 11.039}, "sites": [["Y", "2a", 0, 0, 0], ["Y", "2b", 0, 0.5, 0.2124], ["Zr", "2a", 0, 0, 0.4304], ["Al", "2b", 0, 0.5, 0.7268]], "relaxed_in": "r²SCAN", "starting_structure": "a calculated one from the Alexandria database"}, "ground_state": {"method": "r²SCAN", "program": "dft", "energy_above_hull_meV_per_atom": 124, "magnetic_order": "none"}, "notes_on_the_results": {"notes": ["By Löwdin's projections, Al's p orbital along the axis of Vzz holds 0.87 electrons, and the two across it 0.83 each on average. These counts move charge from anions to cations, so they compare only between sites with like neighbours, and to about 0.03 electron. In our tests an imbalance of under 0.2 electron followed the gradient poorly.", "At Y1, Y2 and Zr, a coarser mesh of k-points may change the gradient by up to a quarter, or by 0.04 × 10²¹ V/m² where it is small.", "Where the asymmetry is near 1, Vzz's sign and axis say little."]}, "run_times": {"this_property": ["r²SCAN single point with electric field gradients, 2 runs (4 atoms): 13 s (3,840 k-points) and 34 s (10,240 k-points) on 16 vCPUs (AMD EPYC).", "r²SCAN single point (4 atoms, 2,560 k-points): 27 s on 4 vCPUs (AMD EPYC).", "Together these used 14 vCPU-minutes."]}}